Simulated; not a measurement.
{"formula": "CsFeP2O7", "space_group": "P2_1/c", "property": "Bader charges", "method": {"name": "r²SCAN+U (U = 2.5 eV on Fe), with Bader's analysis of the density", "program": "our DFT code", "known_error": "In our tests on over 100 crystals, our DFT code's and VASP's mean charges of an element differed by 0.01 e in the median, and by about 0.3 e at most, in perchlorates, where our DFT code's match a calculation with all the electrons."}, "notes": ["Sites are numbered by element in the order of the structure's list, and are given only where an element's atoms differ by 0.05 e or more.", "A Bader charge is not an oxidation state: in a salt it's usually smaller, and in an alloy it also counts how the atoms share the space.", "Our own script averages the atoms' charges, and gives any maximum of the density on a bond between two like atoms of a non-metal or metalloid to those atoms.", "The remaining notes are on the crystal's structure and ground state.", "In our tests on oxides, the gap in r²SCAN with a U missed measured ones by 0.5 eV on average, and was about as often too wide as too narrow.", "r²SCAN+U can choose the wrong magnetic order, or give one to a crystal that really has none."], "values": {"mean_charges_e": {"Cs": 0.91, "Fe": 2.09, "P": 3.88, "O": -1.54}, "charges_of_unlike_sites_e": {"O1": -1.53, "O2": -1.53, "O3": -1.52, "O4": -1.6, "O5": -1.54, "O6": -1.53, "O7": -1.51}, "mean_basin_volumes_Å3": {"Cs": 33.7, "Fe": 7.5, "P": 2.8, "O": 15.5}}, "structure": {"cell": {"a": 7.712, "b": 9.997, "c": 8.43, "beta": 104.81}, "sites": [["Cs", "4e", 0.1961, 0.2049, 0.0389], ["Fe", "4e", 0.2402, 0.6008, 0.2585], ["P", "4e", 0.1317, 0.5925, 0.8341], ["P", "4e", 0.4234, 0.6258, 0.6815], ["O", "4e", 0.0117, 0.5005, 0.2651], ["O", "4e", 0.0941, 0.7349, 0.77], ["O", "4e", 0.1584, 0.5805, 0.0164], ["O", "4e", 0.3178, 0.5465, 0.7963], ["O", "4e", 0.3183, 0.6007, 0.5068], ["O", "4e", 0.3893, 0.0665, 0.7732], ["O", "4e", 0.433, 0.7273, 0.2322]], "relaxed_in": "r²SCAN+U (U = 2.5 eV on Fe)", "starting_structure": "a measured one from the Crystallography Open Database"}, "ground_state": {"method": "r²SCAN+U", "program": "our DFT code", "energy_above_hull_meV_per_atom": 0, "magnetic_order": "antiferromagnetic"}, "run_times": {"this_property": ["Our DFT code, r²SCAN+U single point with Bader charges (44 atoms, 72 k-points, spin-polarised): 2.8 min on 16 vCPUs (AMD EPYC)."]}}